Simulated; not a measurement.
{"formula": "CsRbPb2As2", "space_group": "P3m1", "property": "relaxed structure and formation energy", "method": {"name": "r²SCAN+rVV10", "program": "our DFT code"}, "notes": ["A learned potential took the relaxation's first steps, and DFT finished it. No distortion of lower symmetry was looked for, except any that an order of spins or orbitals brings, so the crystal may be unstable against one.", "The values with spin–orbit coupling rest on a further run, with no atom moved. All the others leave it out. In our tests on six compounds, our DFT code and VASP differed by 0.01 eV per atom on average in the coupling's effect on the formation energy.", "The hull is built from a list of measured and predicted phases of these elements, in the same method. Most of those were relaxed by a learned potential and then loosely by DFT, which in a few left the potential's cell as it was.", "Without spin–orbit coupling, which lowers free atoms of Tl, Pb, Bi and Po, the cohesive energy is too high.", "A label such as Pb1 counts that element's sites, in the structure's order.", "The formation energy is relative to bcc Cs, bcc Rb, fcc Pb and grey As.", "Our list of phases has no other structure of this formula, so none was compared.", "Its two gaps alone don't show whether spin–orbit coupling has inverted the bands.", "Without spin–orbit coupling, the gap in r²SCAN+rVV10 of a compound of Pb, Bi or Po can be far wider than the real one, as it is in PbTe and Bi₂Te₃.", "With spin–orbit coupling a gap in r²SCAN+rVV10 is usually too narrow, unless the bands are inverted, so it needn't be nearer the real one than the gap without."], "caution": "Some of these results are doubtful; see the notes after them.", "values": {"formation_energy_eV_per_atom": -0.465, "energy_above_hull_meV_per_atom": 10, "cohesive_energy_eV_per_atom": 2.79, "band_gap_eV": 0.6, "gap_is_direct": false, "least_direct_gap_eV": 0.76, "density_g_per_cm3": 6.04, "volume_Å3_per_atom": 35.86, "magnetic_order": "none", "formation_energy_with_spin_orbit_eV_per_atom": -0.449, "band_gap_with_spin_orbit_eV": 0.37, "least_direct_gap_with_spin_orbit_eV": 0.45, "dimensions_of_bonding": 3, "is_polar": true, "nearest_neighbours_Å": {"Pb–As": 2.83, "Rb–As": 3.36, "Cs–As": 3.48}, "neighbours": {"Cs": "3 As at 3.48 Å [CsAs₃, with angles of 77°; 1 more As at 4.41 Å]", "Rb": "3 As at 3.36 Å [RbAs₃, with angles of 80°; 1 more As at 4.20 Å]", "Pb1": "3 As at 2.83 Å [PbAs₃ trigonal pyramid]", "Pb2": "3 As at 2.83 Å [PbAs₃ trigonal pyramid]", "As1": "3 Pb at 2.83 Å and 3 Rb at 3.36 Å [AsPb₃Rb₃ octahedron, angles 80 to 100°]", "As2": "3 Pb at 2.83 Å and 3 Cs at 3.48 Å"}, "shortest_distances_of_other_pairs_Å": {"Rb–Pb": 3.8, "Cs–Pb": 3.96}, "lowest_mixture_of_other_formulas": [{"formula": "CsPbAs", "space_group": "C2/m", "share_of_atoms": 0.5, "formation_energy_eV_per_atom": -0.496, "structure_is_by_analogy": true}, {"formula": "RbPbAs", "space_group": "P6_3mc", "share_of_atoms": 0.5, "formation_energy_eV_per_atom": -0.453, "structure_is_from": "Alexandria"}], "energy_above_that_mixture_meV_per_atom": 10}, "structure": {"cell": {"a": 4.326, "c": 13.276}, "sites": [["Cs", "1a", 0, 0, 0], ["Rb", "1b", "1/3", "2/3", 0.5009], ["Pb", "1c", "2/3", "1/3", 0.2314], ["Pb", "1c", "2/3", "1/3", 0.7169], ["As", "1a", 0, 0, 0.3319], ["As", "1b", "1/3", "2/3", 0.8171]], "relaxed_in": "r²SCAN+rVV10", "before_relaxation": {"source": "a calculated one from the Open Quantum Materials Database", "space_group": "P3m1", "cell": {"a": 4.396, "c": 13.345}, "sites": [["Cs", "1a", 0, 0, 0], ["Rb", "1b", "1/3", "2/3", 0.4973], ["Pb", "1c", "2/3", "1/3", 0.2293], ["Pb", "1c", "2/3", "1/3", 0.7208], ["As", "1a", 0, 0, 0.3295], ["As", "1b", "1/3", "2/3", 0.8212]]}}, "notes_on_the_results": {"notes": ["With a gap as narrow as this crystal's, r²SCAN+rVV10 can put the wrong valley lowest, as it does in Ge.", "Through its 3 As, each Pb shares corners with 6 Pb (Pb–As–Pb 100°). That count leaves out Cs and Rb.", "The strongest bonds, judged by their lengths, form a three-dimensional network only if contacts that aren't among the listed neighbours are counted too, of which the shortest is Rb–Pb at 3.80 Å.", "No moments survive from a start with parallel spins.", "The band gap is indirect, from a point near k = (0.05, 0.05, 0) to Γ. At their nearest, the two edges' k-points lie 0.14 Å⁻¹ apart. The least direct gap lies at a point near k = (0.03, 0.03, 0). Here k is in the reciprocal axes of the conventional cell."], "on_the_method": {"known_error": "On compounds with a large volume per atom in our tests, it missed measured formation enthalpies by 0.06 eV per atom and volumes by 1.7% on average. Its competing phases and elements may have used any of our builds. Put on one zero, their energies agreed within 0.13 meV per atom in nine of ten, but about one magnetic run in fifty ended in another state."}}, "run_times": {"relaxation_and_ground_state": ["The learned potential PET-MAD, first guess at the structure, which DFT may not use (6 atoms): 13 s on 4 vCPUs (Intel Xeon).", "Our DFT code, r²SCAN+rVV10 single point, 2 runs (6 atoms): 7 s (72 k-points) and 11 s (54 k-points, spin-polarised) on 4 vCPUs.", "Our DFT code, r²SCAN+rVV10 relaxation (6 atoms, 144 k-points, 8 steps): 16 s on 4 vCPUs (AMD EPYC).", "Our DFT code, r²SCAN+rVV10 relaxation (6 atoms, 225 k-points, 4 steps): 9 s on 16 vCPUs (Intel Xeon).", "Our DFT code, r²SCAN+rVV10 single point with band energies, 3 runs (6 atoms, 144 k-points): from 10 s (bands at 16 k-points) to 15 s (bands at 80 k-points) on 4 vCPUs, summing to 37 s.", "Our DFT code, r²SCAN+rVV10+SOC single point with band energies, 2 runs (6 atoms, 72 k-points): 4 s (with a search for the band edges over many further k-points) and 5 s (bands at 11 k-points) on 16 vCPUs (AMD EPYC).", "Together these used 10 vCPU-minutes."]}}